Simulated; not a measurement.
{"material": "amorphous SiO₂/largely crystalline HfO₂ with an oxide layer of 75% Li and 25% Ca", "family": "dipole layers between amorphous silica and largely crystalline hafnia", "design": {"dopant": "Li", "codopant": "Ca", "share": 25}, "added_cations_1e14_per_cm2": {"Ca": 1.81, "Li": 5.44}, "method": "Learned potentials made this structure. NEP89 quenched the two films, and PET-MAD relaxed them, and then, with every mass set to 25 u, melted the middle of the stack at 5000 K, held it at 3200 K for 4.5 ps, cooled it to 1400 K in 9 ps and then to 100 K, and relaxed it. r²SCAN at 500 eV (PAW, Γ point, dipole correction) then relaxed it for up to 12 steps, towards 0.12 eV/Å. Atoms tagged 0 stayed where the potentials put them, and those tagged 2 moved as one body. The undoped stacks' and crystalline oxides' values were calculated beforehand in the DFT code, with the same PAW files. A threshold shift is the vacuum step of a blank, which is the same stack with a layer of HfO₂, less this stack's.", "check_against_measurements": "This method missed its check: for six elements, differences between mean shifts were 0.32 V off, where 0.25 was allowed and predicting no change gives 0.44. That supports a large change's direction, and not its size. The other quantities are unchecked. No measured shift was compared for Ca. No measured shift was compared for Li.", "limits": "There is no silicon channel, gate metal or fixed charge, and the layer was put at the interface by hand. The potentials have no explicit long-range electrostatics. PET-MAD's energies favour large dipoles more than r²SCAN's do, so it probably exaggerates differences between layers. The slab's free faces can set its gap. The melt's height is fixed by an assumed volume for each oxide, which the added thickness mostly repeats.", "note": "This is one small glass. Its step scatters from glass to glass by 0.6 to 1.2 V, depending on the layer, so only the mean of many is a prediction. A state's shares are as the DFT code divides it among the atoms, and another division would give other shares.", "zero_of_the_shifts": "The blank only adds HfO₂ to HfO₂, which should shift nothing, yet its vacuum step lies 0.26 ± 0.05 V from that of the stack with no layer, for an unknown cause. So the zero of these shifts is unsure by about that much, and those from the blank were mostly more negative than the measured ones.", "threshold_shift_of_all_cells_V": {"mean": -0.872, "standard_error": 0.086, "cells": 127, "mean_from_the_stack_with_no_layer": -0.613}, "r2SCAN": {"vacuum_step_hafnia_less_silica_eV": -2.824, "slab_gap_eV": 2.68, "highest_filled_state_shares": {"O": 0.89, "Si": 0.04, "Hf": 0.0, "Li": 0.06, "Ca": 0.0}, "lowest_empty_state_shares": {"O": 0.39, "Si": 0.0, "Hf": 0.61, "Li": 0.0, "Ca": 0.0}, "threshold_shift_V": 1.679, "largest_force_left_eV_per_angstrom": 0.077, "dopants": {"Ca": {"effective_coordination_number": 5.02, "oxygen_bond_angstrom": 2.314, "share_of_its_oxygens_on_Si": 0.56, "share_of_its_oxygens_on_Hf": 0.56}, "Li": {"effective_coordination_number": 3.38, "oxygen_bond_angstrom": 1.913, "share_of_its_oxygens_on_Si": 0.5, "share_of_its_oxygens_on_Hf": 0.72}}, "Si_O_Si_bridges": 42, "oxygens_on_one_Si": 12, "O_O_bonds": 0}, "structure_from_the_learned_potentials": {"cell_angstrom": [10.5, 10.5, 28.0], "elements": "O O O O O O O O O Si O O Si Si O Si Si Si O O O O O O O Si O O O O O Si O O O O O O O O O O Si Si Si O Si O O O Si O O O Si Si O O Si Si Si O Si O Si Si O O Si O Si Si O Hf O O Hf Hf Hf O O Hf Hf O O O O Hf O O O O Hf Hf Hf Hf Hf O O O O Hf Hf O O O Hf O Hf O O O Hf Hf O O Hf O O Hf O Hf O O O Hf Hf O O O O O O Hf O O O O O O O O O O O Li O Li Li O O Ca Li Ca Li O Li", "tags": "0110111011010100010100100010011100100001110011011111110100010000010011112111221212211112112211111122211222221222112122222212122111112212221211111111111111111", "positions_angstrom": [[2.528, 2.356, 7.9], [2.8, 8.081, 11.216], [9.444, 0.234, 10.964], [9.384, 2.866, 5.627], [2.703, 2.641, 12.538], [3.987, 2.238, 10.251], [0.1, 1.864, 12.829], [5.701, 1.542, 8.285], [7.069, 4.437, 15.304], [1.627, 7.768, 10.052], [9.777, 0.232, 5.896], [10.145, 7.426, 13.991], [1.121, 2.605, 8.674], [9.491, 0.775, 12.518], [4.651, 5.591, 5.357], [5.046, 5.304, 8.511], [5.757, 1.38, 6.672], [9.776, 9.497, 9.947], [10.267, 6.33, 7.712], [8.037, 1.479, 12.813], [6.161, 8.542, 8.014], [0.676, 4.146, 8.517], [4.668, 9.264, 12.632], [8.3, 8.687, 6.345], [2.06, 7.514, 8.498], [2.782, 2.344, 6.281], [2.856, 0.241, 11.416], [6.246, 7.569, 5.572], [6.214, 5.723, 7.479], [9.025, 8.186, 10.532], [0.857, 9.203, 10.035], [9.052, 8.633, 13.966], [2.756, 3.814, 5.593], [6.211, 10.37, 6.198], [6.522, 2.08, 10.775], [10.495, 1.789, 7.832], [9.468, 9.701, 8.351], [2.093, 6.323, 6.188], [4.251, 1.66, 6.059], [4.586, 9.334, 9.915], [1.389, 2.146, 10.204], [8.038, 6.108, 12.038], [6.706, 8.83, 6.518], [8.045, 3.649, 6.213], [3.744, 9.406, 11.303], [6.371, 3.607, 12.916], [3.29, 5.213, 6.176], [8.488, 8.412, 15.494], [9.722, 10.071, 13.616], [4.762, 6.66, 9.348], [5.794, 4.376, 14.255], [5.616, 4.066, 9.397], [5.446, 1.214, 13.122], [7.859, 8.518, 12.875], [1.117, 7.121, 7.226], [6.621, 2.072, 12.394], [1.428, 1.684, 5.632], [7.371, 4.934, 5.385], [9.78, 4.975, 8.478], [2.696, 1.833, 11.139], [6.162, 5.963, 5.874], [6.855, 2.518, 6.237], [9.676, 9.382, 6.78], [8.59, 4.231, 7.653], [10.389, 1.69, 6.2], [5.538, 8.099, 9.436], [3.717, 4.89, 7.706], [0.492, 8.458, 6.535], [5.089, 10.267, 13.836], [9.042, 5.094, 9.846], [5.433, 2.44, 9.617], [7.864, 7.606, 11.528], [3.515, 9.13, 22.643], [3.647, 5.911, 15.263], [0.019, 4.834, 12.697], [3.518, 5.701, 19.075], [1.766, 2.729, 22.213], [1.766, 7.978, 22.21], [0.394, 4.22, 17.108], [7.017, 6.689, 22.579], [3.484, 0.617, 18.972], [3.515, 5.314, 21.112], [5.266, 7.977, 22.211], [1.916, 5.722, 16.902], [10.184, 2.681, 18.197], [4.848, 3.145, 17.928], [6.968, 5.447, 18.822], [0.019, 0.064, 21.112], [0.9, 6.558, 10.726], [9.207, 5.648, 16.792], [0.013, 3.88, 22.636], [5.264, 9.444, 20.823], [1.634, 1.372, 18.43], [5.35, 1.32, 18.505], [5.145, 6.968, 18.532], [1.043, 3.497, 13.519], [6.38, 4.201, 17.219], [7.026, 7.907, 17.927], [0.016, 6.69, 22.579], [3.517, 1.44, 22.585], [1.766, 4.194, 20.821], [7.155, 9.489, 16.572], [3.415, 9.568, 16.402], [8.768, 9.448, 20.819], [1.768, 1.467, 20.631], [8.769, 6.719, 20.625], [8.766, 2.727, 22.206], [0.017, 9.132, 22.637], [8.755, 1.337, 18.496], [7.013, 3.878, 22.632], [5.262, 1.465, 20.625], [7.017, 1.438, 22.576], [8.86, 6.702, 18.387], [1.788, 6.896, 18.499], [5.266, 6.716, 20.627], [6.255, 9.732, 14.789], [5.264, 2.728, 22.206], [8.765, 4.197, 20.818], [8.771, 1.468, 20.623], [0.015, 5.313, 21.111], [1.768, 6.716, 20.628], [7.016, 0.062, 21.11], [0.001, 0.229, 19.027], [3.516, 3.881, 22.639], [5.233, 10.282, 17.134], [7.015, 5.314, 21.111], [3.516, 0.063, 21.116], [10.5, 7.87, 17.913], [3.793, 0.171, 14.749], [3.497, 8.118, 18.105], [0.102, 5.52, 18.984], [1.748, 10.457, 16.959], [1.769, 9.442, 20.819], [8.767, 7.98, 22.207], [7.014, 0.224, 19.046], [3.516, 6.689, 22.583], [0.016, 1.439, 22.582], [5.263, 4.195, 20.816], [5.018, 5.824, 16.925], [7.016, 9.13, 22.636], [2.046, 3.048, 17.502], [0.058, 3.695, 15.27], [7.256, 2.512, 17.823], [8.71, 0.119, 16.936], [2.318, 5.11, 14.106], [3.382, 4.228, 17.863], [5.202, 5.86, 13.981], [7.494, 4.866, 10.682], [10.453, 9.707, 17.369], [6.536, 7.863, 10.659], [3.229, 7.865, 15.356], [1.448, 6.755, 12.833], [3.906, 2.173, 14.047], [8.857, 5.371, 14.076], [9.872, 5.701, 11.217], [4.618, 3.672, 15.12], [10.112, 7.307, 15.935]]}, "structure_after_r2SCAN": {"cell_angstrom": [10.5, 10.5, 28.0], "elements": "O O O O O O O O O Si O O Si Si O Si Si Si O O O O O O O Si O O O O O Si O O O O O O O O O O Si Si Si O Si O O O Si O O O Si Si O O Si Si Si O Si O Si Si O O Si O Si Si O Hf O O Hf Hf Hf O O Hf Hf O O O O Hf O O O O Hf Hf Hf Hf Hf O O O O Hf Hf O O O Hf O Hf O O O Hf Hf O O Hf O O Hf O Hf O O O Hf Hf O O O O O O Hf O O O O O O O O O O O Li O Li Li O O Ca Li Ca Li O Li", "tags": "0110111011010100010100100010011100100001110011011111110100010000010011112111221212211112112211111122211222221222112122222212122111112212221211111111111111111", "positions_angstrom": [[2.528, 2.356, 7.9], [2.795, 8.096, 11.203], [9.421, 0.24, 10.94], [9.384, 2.866, 5.627], [2.745, 2.66, 12.516], [4.035, 2.226, 10.264], [0.132, 1.865, 12.76], [5.701, 1.542, 8.285], [7.123, 4.615, 15.16], [1.623, 7.79, 10.034], [9.777, 0.232, 5.896], [10.165, 7.475, 13.929], [1.121, 2.605, 8.674], [9.501, 0.795, 12.478], [4.651, 5.591, 5.357], [5.046, 5.304, 8.511], [5.757, 1.38, 6.672], [9.771, 9.499, 9.935], [10.267, 6.33, 7.712], [8.066, 1.52, 12.807], [6.161, 8.542, 8.014], [0.676, 4.146, 8.517], [4.696, 9.286, 12.57], [8.3, 8.687, 6.345], [2.06, 7.514, 8.498], [2.782, 2.344, 6.281], [2.852, 0.247, 11.413], [6.246, 7.569, 5.572], [6.214, 5.723, 7.479], [9.038, 8.184, 10.535], [0.854, 9.222, 10.033], [9.062, 8.673, 13.925], [2.756, 3.814, 5.593], [6.211, 10.37, 6.198], [6.591, 2.08, 10.715], [10.495, 1.789, 7.832], [9.468, 9.701, 8.351], [2.093, 6.323, 6.188], [4.251, 1.66, 6.059], [4.566, 9.34, 9.876], [1.411, 2.159, 10.206], [8.025, 6.132, 12.04], [6.706, 8.83, 6.518], [8.045, 3.649, 6.213], [3.739, 9.419, 11.264], [6.403, 3.649, 12.808], [3.29, 5.213, 6.176], [8.51, 8.471, 15.462], [9.735, 10.108, 13.59], [4.765, 6.655, 9.363], [5.859, 4.461, 14.122], [5.625, 4.072, 9.399], [5.472, 1.263, 13.04], [7.859, 8.552, 12.854], [1.117, 7.121, 7.226], [6.666, 2.102, 12.324], [1.428, 1.684, 5.632], [7.371, 4.934, 5.385], [9.78, 4.975, 8.478], [2.725, 1.838, 11.121], [6.162, 5.963, 5.874], [6.855, 2.518, 6.237], [9.676, 9.382, 6.78], [8.59, 4.231, 7.653], [10.389, 1.69, 6.2], [5.529, 8.102, 9.422], [3.717, 4.89, 7.706], [0.492, 8.458, 6.535], [5.1, 10.322, 13.739], [9.042, 5.084, 9.85], [5.461, 2.448, 9.598], [7.855, 7.626, 11.513], [3.461, 9.206, 22.474], [3.637, 6.018, 15.135], [0.072, 4.861, 12.608], [3.469, 5.769, 18.92], [1.712, 2.805, 22.044], [1.713, 8.054, 22.041], [0.374, 4.29, 16.966], [6.964, 6.765, 22.41], [3.423, 0.668, 18.819], [3.461, 5.39, 20.943], [5.212, 8.053, 22.042], [1.873, 5.806, 16.757], [10.152, 2.772, 18.075], [4.754, 3.197, 17.825], [6.894, 5.492, 18.628], [-0.034, 0.14, 20.943], [0.898, 6.578, 10.699], [9.237, 5.741, 16.608], [-0.04, 3.956, 22.467], [5.211, 9.52, 20.654], [1.577, 1.435, 18.26], [5.291, 1.38, 18.344], [5.137, 7.019, 18.373], [1.053, 3.503, 13.424], [6.254, 4.213, 16.983], [6.982, 7.973, 17.798], [-0.037, 6.766, 22.41], [3.464, 1.516, 22.416], [1.713, 4.269, 20.652], [7.139, 9.574, 16.473], [3.363, 9.631, 16.262], [8.714, 9.524, 20.65], [1.714, 1.543, 20.462], [8.716, 6.795, 20.456], [8.712, 2.803, 22.036], [-0.037, 9.208, 22.468], [8.702, 1.442, 18.322], [6.959, 3.954, 22.463], [5.209, 1.541, 20.456], [6.963, 1.514, 22.407], [8.824, 6.762, 18.193], [1.76, 6.98, 18.346], [5.212, 6.792, 20.458], [6.261, 9.785, 14.698], [5.21, 2.804, 22.037], [8.712, 4.273, 20.649], [8.718, 1.544, 20.454], [-0.038, 5.389, 20.942], [1.715, 6.791, 20.458], [6.962, 0.138, 20.941], [-0.061, 0.303, 18.858], [3.462, 3.957, 22.469], [5.181, 10.337, 16.996], [6.961, 5.39, 20.941], [3.462, 0.139, 20.947], [10.474, 7.949, 17.785], [3.799, 0.24, 14.638], [3.468, 8.177, 17.94], [0.05, 5.586, 18.831], [1.699, 10.528, 16.794], [1.715, 9.518, 20.65], [8.714, 8.056, 22.038], [6.979, 0.29, 18.874], [3.462, 6.764, 22.413], [-0.037, 1.515, 22.413], [5.21, 4.271, 20.647], [4.954, 5.895, 16.768], [6.963, 9.206, 22.467], [2.014, 3.098, 17.319], [0.024, 3.726, 15.153], [7.173, 2.559, 17.612], [8.68, 0.24, 16.767], [2.353, 5.085, 14.056], [3.314, 4.302, 17.724], [5.15, 5.882, 13.829], [7.503, 4.851, 10.69], [10.392, 9.788, 17.183], [6.536, 7.906, 10.646], [3.166, 7.946, 15.181], [1.469, 6.77, 12.773], [3.955, 2.237, 14.003], [8.947, 5.41, 14.036], [9.863, 5.767, 11.18], [4.824, 3.682, 15.123], [10.197, 7.363, 15.842]]}, "run_times": ["melt and quench of 2 cells with the learned potential PET-MAD, 64 runs (157 atoms): 1,968 to 5,883 s each on 4 vCPUs (AMD EPYC, Intel Xeon).", "r²SCAN relaxation, 127 runs (157 atoms): 94 to 970 s each on 16 vCPUs (AMD EPYC, Intel Xeon).", "HSE06 single point, 4 runs (157 atoms): 369 to 795 s each on 16 vCPUs (AMD EPYC, Intel Xeon)."]}